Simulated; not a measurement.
{"formula": "SrHI3O9", "space_group": "P2_1/c", "property": "the band gap in LAK, TASK, mTASK or HLE17, semilocal stand-ins for a hybrid", "method": {"name": "a meta-GGA made for gaps, starting from the crystal as relaxed in r²SCAN", "program": "VASP 6.6.1", "settings": {"functional": "HLE17"}, "run_in": "HLE17", "in_general": "Each meta-GGA is self-consistent on the ground state's structure and magnetic order, without spin–orbit coupling. Against measured gaps, our mean signed errors for s–p semiconductors and for insulators over 4.5 eV were: TASK +0.1 and −0.5 eV, mTASK +0.4 and +0.5, LAK −0.2 and −2.4, HLE17 −0.3 and −1.7, and r²SCAN −0.6 and −2.5. All were low for oxides with empty d shells, and TASK averaged −0.7 in oxides and fluorides. VASP gives the levels, and our own scripts find the band edges. Any check in GPAW calls Libxc through a wrapper of our own for LAK and HLE17, and makes some of its PAW files afresh.", "caveats": ["HLE17's authors scaled its exchange and correlation empirically, partly to match semiconductors' measured band gaps, and this crystal may have been among those used."]}, "structure": {"cell": {"a": 7.085, "b": 16.1, "c": 7.385, "beta": 93.13}, "sites": [["Sr", "4e", 0.2401, 0.0437, 0.376], ["H", "4e", 0.0545, 0.63, 0.8138], ["I", "4e", 0.1515, 0.2307, 0.0324], ["I", "4e", 0.2667, 0.5256, 0.3772], ["I", "4e", 0.3814, 0.6859, 0.8641], ["O", "4e", 0.1147, 0.5144, 0.1736], ["O", "4e", 0.1401, 0.1849, 0.259], ["O", "4e", 0.1528, 0.1628, 0.6152], ["O", "4e", 0.1764, 0.0547, 0.0191], ["O", "4e", 0.1785, 0.6114, 0.769], ["O", "4e", 0.2198, 0.7455, 0.4695], ["O", "4e", 0.4094, 0.2213, 0.0129], ["O", "4e", 0.4459, 0.615, 0.0454], ["O", "4e", 0.478, 0.0245, 0.8011]], "relaxed_in": "r²SCAN", "starting_structure": "a calculated one from the Open Quantum Materials Database"}, "values": {"band_gap_in_HLE17_in_eV": 3.61, "excess_of_the_least_direct_gap_over_the_band_gap_in_HLE17_in_eV": 0}, "notes_on_the_results": {"notes": ["Band gap in HLE17, by VASP, on the structure that r²SCAN gave: 3.61 eV, direct, at the zone-boundary point k = (0.5, 0, 0). Here k is in the reciprocal axes of the conventional cell.", "Band gap in r²SCAN itself, by our DFT code in the ground state: 3.70 eV, direct, at the zone-boundary point k = (0.5, 0, 0)."]}, "run_times": {"this_calculation": ["VASP, HLE17 ground state and band-edge search (56 atoms, 12 k-points): 40 min on 16 vCPUs (AMD EPYC)."]}}